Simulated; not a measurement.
{"formula": "La4IrSe2S", "space_group": "P2/m", "property": "electric field gradients and quadrupole couplings", "method": {"name": "r²SCAN+rVV10", "program": "dft", "known_error": "These runs use's own PAW data, which differ from the ground state's."}, "notes": ["The gradients are for atoms at rest. Vzz is the tensor's principal value of largest size. A coupling is the size of eQVzz/h, for the isotope's tabulated quadrupole moment Q (Stone, IAEA, INDC(NDS)-0833, 2021). A site's number counts its element's sites in the structure's order.", "Spin–orbit coupling is left out, which can move the gradients at and beside Ir. In our tests it moved some heavy elements' by next to nothing, and Bi's in Bi₂Se₃ by over half."], "caution": "Some of these results are doubtful; see the notes after them.", "values": {"sites": {"La1": {"Vzz_1e21_V_per_m2": -4.2, "asymmetry": 0.32, "isotope": "139La", "quadrupole_coupling_size_MHz": 20.9, "highest_NQR_line_MHz": 4.43}, "La2": {"Vzz_1e21_V_per_m2": -2.24, "asymmetry": 0.84, "isotope": "139La", "quadrupole_coupling_size_MHz": 11.1, "highest_NQR_line_MHz": 2.2}, "Ir": {"Vzz_1e21_V_per_m2": -45.4, "asymmetry": 0.16, "Vzz_axis": "towards a neighbouring La", "isotope": "191Ir", "quadrupole_coupling_size_MHz": 895, "highest_NQR_line_MHz": 449}, "Se1": {"Vzz_1e21_V_per_m2": 1.67, "asymmetry": 0.17}, "Se2": {"Vzz_1e21_V_per_m2": 1.2, "asymmetry": 0.37}, "S": {"Vzz_1e21_V_per_m2": 0.95, "asymmetry": 0.34, "isotope": "33S", "quadrupole_coupling_size_MHz": 1.6, "highest_NQR_line_MHz": 0.813}}}, "structure": {"cell": {"a": 7.447, "b": 4.172, "c": 7.538, "beta": 110.12}, "sites": [["La", "2m", 0.2558, 0, 0.7592], ["La", "2n", 0.2266, 0.5, 0.2216], ["Ir", "1a", 0, 0, 0], ["Se", "1f", 0, 0.5, 0.5], ["Se", "1g", 0.5, 0, 0.5], ["S", "1e", 0.5, 0.5, 0]], "relaxed_in": "r²SCAN+rVV10", "starting_structure": "a calculated one from the Alexandria database"}, "ground_state": {"method": "r²SCAN+rVV10", "program": "dft", "energy_above_hull_meV_per_atom": 16, "magnetic_order": "none"}, "notes_on_the_results": {"notes": ["By Löwdin's projections in the DFT code, Ir's d orbitals hold 8.11 electrons, and dxy + dx²−y² − (dxz + dyz)/2 − dz² is +0.02, with z along the axis of Vzz. These counts move charge from anions to cations, so they compare only between sites with like neighbours, and to about 0.03 electron. A positive imbalance makes Vzz more positive, but uneven p orbitals, which aren't counted, often outweigh it.", "The gradient at Ir is less sure than the known error says.", "At La1, La2, Se1, Se2 and S, a coarser mesh of k-points may change the gradient by up to a quarter, or by 0.04 × 10²¹ V/m² where it is small.", "Where the asymmetry is near 1, Vzz's sign and axis say little."]}, "run_times": {"this_property": ["r²SCAN+rVV10 single point with electric field gradients (8 atoms, 1,760 k-points): 80 s on 16 vCPUs (Intel Xeon).", "r²SCAN+rVV10 single point with electric field gradients on a coarser k-mesh as a check (8 atoms, 864 k-points): 1.9 min on 4 vCPUs (Intel Xeon).", "r²SCAN+rVV10 single point (8 atoms, 384 k-points): 19 s on 16 vCPUs (AMD EPYC).", "Together these used 34 vCPU-minutes."]}}